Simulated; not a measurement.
{"formula": "Pd2TiAl", "space_group": "P4/mmm", "property": "orbital make-up of the electronic states", "method": {"name": "r²SCAN, with Löwdin's projections of the states", "program": "our DFT code", "known_error": "In our tests on 61 crystals, our DFT code and VASP agreed within 0.05 eV on a centre and 1 point on a share nine times in ten, but another choice of orbitals often changes a share by 10 to 60% of itself, and typically moves a centre by 0.1 eV, or by 0.3 for an early metal's d and 0.7 for a metal's p."}, "notes": ["Our DFT code projects the states on free atoms' orbitals, made orthogonal by Löwdin's method, and our own script averages over energy, so counts and shares are approximate.", "A shell's centre is the mean energy of the middle 80% of its filled states, over all its element's atoms, and its marks are the means around their 10% and 90% points. Its count includes its share of the bonds, so a formally empty shell has one too.", "Energies are from the Fermi level, and states are counted down to −12 eV, or −17 for Ti 3d and Al 3p. A shell may have gaps between its marks, so its centre is a mean and needn't be a level. Weight in a distant band can pull a mark far out, and the centre too.", "Densities of states are of both spins, and are converged to about 5%, except beside narrow peaks and in dips. Those at the Fermi level are averaged over about 0.1 eV, so beside a steep edge they take in its tail.", "The rest of the states lies in shells that aren't named, such as most elements' outer s, or in no orbital, as between the atoms. Most metals' empty p shells aren't projected on, so their neighbours' counts and shares take in part of that weight.", "The remaining notes are on the crystal's structure and ground state.", "r²SCAN can give a metal moments that are too large, or that the real one lacks, and can choose the wrong order."], "structure": {"cell": {"a": 2.907, "c": 7.025}, "sites": [["Pd", "2g", 0, 0, 0.2735], ["Ti", "1c", 0.5, 0.5, 0], ["Al", "1d", 0.5, 0.5, 0.5]], "relaxed_in": "r²SCAN", "starting_structure": "a calculated one from the Alexandria database"}, "values": {"filled_shells": {"Pd 4d": {"electrons_per_atom": 9.3, "centre_eV": -4.06, "lower_mark_eV": -5.6, "upper_mark_eV": -2.5}, "Ti 3d": {"electrons_per_atom": 2.8, "centre_eV": -1.76, "lower_mark_eV": -4.7, "upper_mark_eV": -0.3}, "Al 3p": {"electrons_per_atom": 2.3, "centre_eV": -4.3, "lower_mark_eV": -7.8, "upper_mark_eV": -0.9}}, "states_at_the_fermi_level_per_eV_per_atom": 0.49, "mean_states_per_eV_per_atom_in_ranges_from_the_fermi_level": {"−1.5 to 0 eV": 0.53, "−0.3 to 0 eV": 0.5, "0 to 0.3 eV": 0.58, "0 to 1.5 eV": 0.7}, "shares_at_the_fermi_level_percent": {"Ti 3d": 49, "Pd 4d": 25, "Al 3p": 13, "the rest": 13}, "states_at_the_fermi_level_per_eV_per_atom_of_its_element": {"Pd 4d": 0.25, "Ti 3d": 0.97, "Al 3p": 0.26}}, "ground_state": {"method": "r²SCAN", "program": "our DFT code", "energy_above_hull_meV_per_atom": 20, "magnetic_order": "antiferromagnetic"}, "notes_on_the_results": {"notes": ["Within 1.5 eV of the Fermi level the density of states, per eV and atom and averaged over about 0.1 eV, is highest (0.82) at +0.45 eV. Within 1.5 eV of the Fermi level it is lowest (0.38) at the lower end of that range.", "The remaining notes are on the crystal's structure and ground state.", "The crystal lies 20 meV per atom above another structure of this formula, one from the Materials Project in space group Fm-3m."]}, "run_times": {"this_property": ["Our DFT code, r²SCAN single point with density of states (8 atoms, 432 k-points, 2,645-point k-mesh for the density of states, spin-polarised): 18 s on 16 vCPUs (Intel Xeon)."]}}